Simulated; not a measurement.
{"formula": "Ba2LaTeO6", "space_group": "I4/m", "property": "orbital make-up of the electronic states", "method": {"name": "r²SCAN, with Löwdin's projections of the states", "program": "our DFT code", "known_error": "In our tests on 61 crystals, our DFT code and VASP agreed within 0.05 eV on a centre and 1 point on a share nine times in ten, but another choice of orbitals often changes a share by 10 to 60% of itself, and typically moves a centre by 0.1 eV, or by 0.3 for an early metal's d and 0.7 for a metal's p."}, "notes": ["Our DFT code projects the states on free atoms' orbitals, made orthogonal by Löwdin's method, and our own script averages over energy, so counts and shares are approximate.", "A shell's centre is the mean energy of the middle 80% of its filled states, over all its element's atoms, and its marks are the means around their 10% and 90% points. Its count includes its share of the bonds, so a formally empty shell has one too.", "What a shell has below the lowest energy that is counted, as in the 2s bands of N, O and F, is left out, so its count can be short.", "Energies are from the Fermi level, and states are counted down to −12 eV, or −17 for Ba 5p and Te 5s. A shell may have gaps between its marks, so its centre is a mean and needn't be a level. Weight in a distant band can pull a mark far out, and the centre too.", "Densities of states are of both spins, and are converged to about 5%, except beside narrow peaks and in dips. Those at the Fermi level are averaged over about 0.1 eV, so beside a steep edge they take in its tail.", "The rest of the states lies in shells that aren't named, such as most elements' outer s, or in no orbital, as between the atoms. Most metals' empty p shells aren't projected on, so their neighbours' counts and shares take in part of that weight.", "The empty d shell of Ba is projected on for the shares, and not for the counts.", "The d shells of Ba and La are wide enough to take in part of the neighbours' states, so their weight in the filled states and at the Fermi level can be too high.", "The f shell of La is empty in the free atom, so its count is mixed in from other states, and its weight in the filled states and at the Fermi level depends much on the projection.", "These states are calculated without spin–orbit coupling, which would split Ba 5p and Te 5p.", "The remaining notes are on the crystal's structure and ground state.", "Without a U, r²SCAN can turn an insulating oxide or halide with moments into a metal.", "r²SCAN can give a metal moments that are too large, or that the real one lacks, and can choose the wrong order."], "caution": "The crystal's structure or ground state is in some doubt; see the notes after the results.", "structure": {"cell": {"a": 6.147, "c": 8.845}, "sites": [["Ba", "4d", 0, 0.5, 0.25], ["La", "2a", 0, 0, 0], ["Te", "2b", 0, 0, 0.5], ["O", "4e", 0, 0, 0.266], ["O", "8h", 0.2156, 0.3206, 0]], "relaxed_in": "r²SCAN", "starting_structure": "a calculated one from the Open Quantum Materials Database"}, "values": {"filled_shells": {"Ba 5p": {"electrons_per_atom": 5.9, "centre_eV": -13.85, "lower_mark_eV": -14.0, "upper_mark_eV": -13.5}, "La 5d": {"electrons_per_atom": 1.3, "centre_eV": -5.02, "lower_mark_eV": -7.4, "upper_mark_eV": -2.9}, "La 4f": {"electrons_per_atom": 0.3, "centre_eV": -4.16, "lower_mark_eV": -6.2, "upper_mark_eV": -1.8}, "Te 5s": {"electrons_per_atom": 1.2, "centre_eV": -9.98, "lower_mark_eV": -13.6, "upper_mark_eV": -0.2}, "Te 5p": {"electrons_per_atom": 1.5, "centre_eV": -7.15, "lower_mark_eV": -7.5, "upper_mark_eV": -6.6}, "O 2p": {"electrons_per_atom": 5.0, "centre_eV": -4.48, "lower_mark_eV": -6.8, "upper_mark_eV": -3.4}}, "states_at_the_fermi_level_per_eV_per_atom": 0.26, "mean_states_per_eV_per_atom_in_ranges_from_the_fermi_level": {"−1.5 to 0 eV": 0.067, "−0.3 to 0 eV": 0.23, "0 to 0.3 eV": 0.23, "0 to 1.5 eV": 0.067}, "shares_at_the_fermi_level_percent": {"O 2p": 52, "Te 5s": 27, "La 5d": 6, "La 4f": 4, "Ba 5d": 1, "the rest": 9}, "states_at_the_fermi_level_per_eV_per_atom_of_its_element": {"Ba 5d": 0.017, "La 5d": 0.16, "La 4f": 0.11, "Te 5s": 0.72, "Te 5p": 0.008, "O 2p": 0.23}}, "ground_state": {"method": "r²SCAN", "program": "our DFT code", "energy_above_hull_meV_per_atom": 139, "magnetic_order": "ferromagnetic", "kind_of_order_is_decided_in_this_method": false}, "notes_on_the_results": {"notes": ["Within 1.5 eV of the Fermi level the density of states, per eV and atom and averaged over about 0.1 eV, is highest (0.26) at −0.05 eV. It stays above half of that from −0.33 to +0.38 eV. Unaveraged, it is under 0.002, as in a gap or a very light band, from about −3.12 to −0.87 eV.", "The remaining notes are on the crystal's structure and ground state.", "The magnetic order is undecided, since no order with opposed spins was tried.", "By the formula's charges, its Te has a partly filled s shell, so in the real crystal those ions may split into two valences, and have no moments. In our tests the lowest forms of BaBiO₃, SrBiO₃ and BiO₂ had two Bi sites and no moments."]}, "run_times": {"this_property": ["Our DFT code, r²SCAN single point with density of states, 2 runs (10 atoms, 8×8×8 k-mesh, 15×15×15 k-mesh for the density of states, spin-polarised): 84 s to 2.1 min each on 16 vCPUs (Intel Xeon).", "Of these, the runs added for the analysis of the shells (methods run: r²SCAN) used 34 vCPU-minutes.", "Of these, the runs added for the analysis of the Fermi level (methods run: r²SCAN) used 22 vCPU-minutes.", "A calculation may also rest on runs that weren't added for it."]}}